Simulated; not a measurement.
{"formula": "AgGaSn", "space_group": "P4/nmm", "property": "optical response and colour of a metal", "method": {"name": "r²SCAN", "program": "dft", "known_error": "In our tests on 21 metals, its reflectance near 633 nm missed the measured one by 4 percentage points in the median, but by 19 to 28 in copper, TiN and AuAl₂, and in an earlier test by 38 in VN."}, "notes": ["The spectrum is that of independent particles, without local fields or spin–orbit coupling. The free electrons' damping isn't calculated, but taken as 0.1 eV. The transitions between bands are smeared by 0.1 eV, and their lifetimes, which would smooth peaks and dips, are left out.", "A reflectance is a flat surface's at normal incidence, and the colour is that of its mirror reflection in daylight. They and ε are means over polarisations. The film is free-standing and has that mean ε, and the sunlight is AM1.5G. The sphere is far smaller than the wavelength, and a value for a range is a mean over photon energy.", "r²SCAN puts the filled d bands of Ag too high, so any transitions from them begin too low, in a true metal by some tenths of an eV.", "The lowest plasmon is taken as the first energy at which ε₁ rises through zero with an ε₂ under 2, or under 5 if that zero is sharp. The strongest peak of energy loss can lie far higher. Over 8 eV ε₁ often grazes zero, so the plasmon can be many eV wide, and another zero could have counted. Its energy hasn't been tested against measurement.", "The remaining notes are on the crystal's structure and ground state.", "r²SCAN puts grey tin, the reference for Sn, about 0.1 eV per atom too far below white tin, the metal (against the real difference in Mehl et al., arXiv:2010.07168). So a metal's formation energy can be about 0.1 eV too high for each Sn atom, as our fit to measured intermetallics also finds, with a wide scatter. That changes its energy above the hull only where elemental Sn is a competing phase."], "values": {"unscreened_plasma_energy_of_free_electrons_eV": 7.97, "least_unscreened_plasma_energy_over_polarisations_eV": 5.88, "polarisation_of_plasmon_and_onset": "across c", "lowest_plasmon_eV": 12.61, "interband_onset_eV": null, "reflectance_percent": {"450 nm": 80, "550 nm": 81, "633 nm": 80, "650 nm": 81}, "permittivity_at_633_nm": {"ε1": -28, "ε2": 23}, "interband_ε2": {"0.5 eV": 79, "0.75 eV": 77, "1 eV": 78, "1.25 eV": 51, "1.5 eV": 34, "2 eV": 22, "3 eV": 9.0, "5 eV": 2.6}, "plasmonic_quality_−ε1/ε2_at_633_nm": 1.2, "colour_CIELAB": {"L*": 92, "a*": -1, "b*": 0, "C*": 1}, "sunlight_absorbed_by_an_opaque_piece_percent": 18, "daylight_through_a_10_nm_film_percent": 15, "width_of_hyperbolic_range_eV": 0.0, "absorption_of_a_small_sphere_in_water_um2_per_um3": {"400 to 700 nm": 7.4, "700 to 1350 nm": 1.6}, "mean_interband_ε2_from_800_to_2500_nm": 64}, "structure": {"origin_choice": 2, "cell": {"a": 4.041, "c": 7.642}, "sites": [["Ag", "2c", 0.25, 0.25, 0.2444], ["Ga", "2a", 0.75, 0.25, 0], ["Sn", "2c", 0.25, 0.25, 0.6199]], "relaxed_in": "r²SCAN", "starting_structure": "a calculated one from the Alexandria database"}, "ground_state": {"method": "r²SCAN", "program": "dft", "energy_above_hull_meV_per_atom": 135, "magnetic_order": "none"}, "notes_on_the_results": {"notes": ["The free electrons' plasma energy is 7.97 eV (8.8 across c and 5.9 along c). The plasmon is given for light polarised across c, where the crystal conducts best. With the transitions between bands, the lowest plasmon lies at 12.61 eV, where that polarisation's ε₁ rises through zero and ε₂, with the free electrons' part, is 0.59.", "Up to 8 eV, the mean ε₂ of the transitions between bands has a local peak of 3.2 at 6.0 eV. For light polarised across c, the ε₂ of the transitions between bands is already over 1 at 0.3 eV, the lowest energy that is looked at, so no onset is given. A clear window, in which it stays under 1 just above the plasmon, is looked for only where the plasmon lies under 5 eV.", "At 633 nm, by axis, ε is −32 + 20i across c and −19 + 28i along c. Depending on the polarisation, it reflects 84% across c and 73% along c, a contrast of 11 points.", "The absorption of a small sphere of it in water has no strong, clear peak between 0.5 and 5 eV, but rises to 169 μm² per μm³ by 5 eV. The sphere's plasmon needs ε₁ near −3.5 and a small ε₂."]}, "run_times": {"this_property": ["r²SCAN single point with independent-particle optics (6 atoms, 486 k-points, 87 bands, k·p interpolation between the k-points): 74 s on 4 vCPUs (Intel Xeon)."]}}